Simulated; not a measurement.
{"formula": "BaSnO3", "space_group": "Pm-3m", "property": "Seebeck coefficient against doping and temperature", "of": {"carriers": "electrons"}, "method": {"name": "Boltzmann equation at a constant relaxation time, on r²SCAN's bands with spin–orbit coupling", "program": "The DFT code and BoltzTraP2 26.3.1", "known_error": "In our only tests with gaps over 1 eV in r²SCAN, on three oxides and TiCoSb, whose gaps reach 2.2 eV, it fell short of all 14 measured coefficients, typically by a third."}, "notes": ["BoltzTraP2 interpolated the bands from 116 k-points that symmetry leaves distinct, and misses further points near the edges by about 1 meV.", "Each mass is that of one parabolic band with as many electrons and the same conductivity or Seebeck coefficient.", "While one sign of carrier conducts, the coefficient depends on how the relaxation time changes with energy, and not on its length. The second set of values has scattering in proportion to the density of states, which in doped crystals missed measurements by more, nearly always falling short, and sometimes had the wrong sign.", "The highest power factor is sought among the dopings of 10¹⁷ to 10²¹ per cm³ that give the coefficient the carriers' own sign, and leave the Fermi level within 0.5 eV of the gap.", "Doping only moves the Fermi level in the static crystal's bands, which is crude at 10²¹ per cm³. Phonon drag and polarons are left out, and whether the crystal can be so doped or so heated isn't calculated.", "The remaining notes are on the crystal's structure and ground state.", "The gap of an oxide of Zn, Cd, In or tetravalent Sn in r²SCAN is often half the real one."], "caution": "Some of these results are doubtful; see the notes after them.", "values": {"net_doping_per_cm3": [1e+18, 1e+19, 1e+20, 1e+21], "seebeck_coefficient_microvolt_per_K": {"300 K": [-286, -115, -29, null], "600 K": [-375, -188, -59, null], "900 K": [-430, -238, -86, null]}, "seebeck_coefficient_with_scattering_by_density_of_states_microvolt_per_K": {"300 K": [-237, -80, -15, null], "600 K": [-325, -143, -31, null], "900 K": [-377, -188, -49, null]}, "conductivity_over_relaxation_time_1e18_per_ohm_m_s": {"300 K": [0.14, 1.4, 12, null], "600 K": [0.13, 1.3, 12, null], "900 K": [0.13, 1.3, 11, null]}, "undoped_seebeck_coefficient_microvolt_per_K": {"900 K": -684}, "undoped_seebeck_coefficient_with_scattering_by_density_of_states_microvolt_per_K": {"900 K": -809}, "undoped_conductivity_over_relaxation_time_1e18_per_ohm_m_s": {"900 K": 0.00091}, "undoped_carriers_of_each_sign_per_cm3": {"900 K": 6400000000000000.0}, "fermi_level_above_the_conduction_band_bottom_eV": {"300 K": [-0.02, 0.08, 0.36, null], "600 K": [-0.09, 0.05, 0.35, null], "900 K": [-0.19, 0.01, 0.34, null]}, "conductivity_mass_in_electron_masses": {"300 K": [0.2, 0.21, 0.24, null], "600 K": [0.21, 0.21, 0.24, null], "900 K": [0.22, 0.22, 0.25, null]}, "seebeck_mass_in_electron_masses": {"300 K": [0.2, 0.2, 0.21, null], "600 K": [0.2, 0.2, 0.21, null], "900 K": [0.2, 0.2, 0.22, null]}, "highest_power_factor_over_relaxation_time_1e10_W_per_m_K2_s": {"300 K": 1.8, "600 K": 5.0, "900 K": 9.1}, "doping_at_that_power_factor_per_cm3": {"300 K": 7e+18, "600 K": 2e+19, "900 K": 4e+19}, "seebeck_coefficient_at_that_power_factor_microvolt_per_K": {"300 K": -134, "600 K": -132, "900 K": -132}, "gap_of_these_bands_eV": 1.56}, "structure": {"cell": {"a": 4.131}, "sites": [["Ba", "1a", 0, 0, 0], ["Sn", "1b", 0.5, 0.5, 0.5], ["O", "3c", 0, 0.5, 0.5]], "relaxed_in": "r²SCAN", "starting_structure": "a measured one from the Crystallography Open Database"}, "ground_state": {"method": "r²SCAN", "program": "dft", "energy_above_hull_meV_per_atom": 0, "magnetic_order": "none"}, "notes_on_the_results": {"notes": ["The bands have a gap of 1.57 eV, against a gap of 1.56 eV without spin–orbit coupling.", "Within 0.3 eV of their bottom, the conduction bands have minima at Γ (one valley).", "The undoped values hang on the gap, and the coefficient above all on the assumption that electrons and holes have the same relaxation time. At 900 K they hold only for a perfect crystal, since a real one's defects can outnumber so few carriers. At 900 K the coefficient can be tens of μV/K off, since the sums count no state over 18 kT from the Fermi level. At 300 and 600 K the gap is too wide for the sums to give them.", "A null Seebeck coefficient at one doping is where the Fermi level would lie over 0.5 eV beyond the gap, which wasn't calculated."]}, "run_times": {"this_property": ["r²SCAN+SOC single point with band energies, 2 runs (5 atoms, 128 k-points): 7 s (bands at 8 k-points) and 12 s (bands at 35 k-points) on 4 vCPUs (AMD EPYC).", "r²SCAN+SOC single point with band energies (5 atoms, 128 k-points, bands at 113 k-points): 11 s on 16 vCPUs (Intel Xeon).", "BoltzTraP2, band interpolation and Boltzmann transport (5 atoms, 7 bands, 116 irreducible k-points): 8 s on 4 vCPUs (AMD EPYC).", "BoltzTraP2, band interpolation and search for valleys (5 atoms, 7 bands, 116 irreducible k-points): 3 s on 4 vCPUs (AMD EPYC).", "Together these used 4.9 vCPU-minutes."]}}